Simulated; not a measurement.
{"formula": "TlMoOI4", "space_group": "C2", "property": "refractive index and optical absorption", "method": {"name": "r²SCAN+U+rVV10 by independent particles, moved to HSE06's gap, without excitons, local fields, phonons or spin–orbit coupling", "program": "dft", "known_error": "We have no test on magnets, and in our tests on 54 other crystals with direct gaps over 1.2 eV, it missed the refractive index measured below the gap by 3% on average."}, "notes": ["Spin–orbit coupling, which is left out, may change the gap and this spectrum.", "The onsets share the error of HSE06's gap. In our one test on a magnet of a 4d or 5d metal HSE06's gap was about 2 eV wider than the measured one, and in 44 magnetic insulators of 3d metals it missed by 0.7 eV on average.", "The remaining notes are on the crystal's structure and ground state.", "r²SCAN+U+rVV10 can choose the wrong magnetic order, or give one to a crystal that really has none.", "A U can give moments to a compound with one d electron that really has none, as it does the metal SrVO₃, and VO₂, whose ions really pair."], "caution": "The crystal's structure or ground state is in some doubt; see the notes after the results.", "values": {"refractive_index_at_long_wavelengths": 2.73, "electronic_permittivity": 7.47, "refractive_index_at_589_nm": 3.11, "refractive_index_at_589_nm_by_polarisation": {"at 8° from a": 2.89, "nearly perpendicular to the ab plane": 3.08, "along b": 3.35}, "birefringence_at_long_wavelengths": 0.249, "birefringence_at_589_nm": 0.453, "abbe_number": null, "onset_of_direct_absorption_at_1_per_μm_eV": 1.3, "onset_above_band_gap_eV": 0.09, "onset_of_direct_absorption_at_10_per_μm_eV": 1.97, "direct_absorption_at_589_nm_per_μm": 11, "efficiency_of_an_ideal_solar_cell_0.5_μm_thick_by_direct_absorption_percent": 30.2}, "structure": {"cell": {"a": 14.354, "b": 3.998, "c": 8.214, "beta": 107.22}, "sites": [["Tl", "2a", 0, 0, 0], ["Mo", "2b", 0, 0.4124, 0.5], ["O", "2b", 0, 0.9816, 0.5], ["I", "4c", 0.1384, 0.5031, 0.3347], ["I", "4c", 0.1451, 0.4977, 0.8052]], "relaxed_in": "r²SCAN+U+rVV10 (U = 2.7 eV on Mo)", "starting_structure": "a calculated one from the Open Quantum Materials Database"}, "ground_state": {"method": "r²SCAN+U+rVV10", "program": "dft", "energy_above_hull_meV_per_atom": 105, "magnetic_order": "antiferromagnetic"}, "notes_on_the_results": {"notes": ["Every transition is moved up by 0.49 eV, which makes the least direct gap 1.26 eV, as in HSE06. The band gap in HSE06 is 1.21 eV, and without phonons nothing is absorbed between the two.", "The transition across r²SCAN+U+rVV10's least direct gap is forbidden or nearly so: its Kane energy 2|p|²/m is under 0.01 eV. The first transition at that point whose mean Kane energy is 1 eV or more lies 2.19 eV higher.", "The polarisations' onsets lie close together: their spread, from where one reaches 1 per μm to where all do, is 0.02 eV.", "Up to 8 eV, the mean ε₂, smoothed by 0.1 eV, has peaks of 5.7 at 2.9 eV and 10 at 5.5 eV.", "Light of 589 nm lies above the direct gap, so the index there is the real part of a complex one, which we haven't tested and which can change fast with the wavelength. The mean index doesn't rise from 656 nm to 486, where it is 3.05 and 2.81, so it has no Abbe number.", "Sunlight (AM1.5G) offers 39.3 mA/cm² above the band gap of 1.21 eV, of which a film 500 nm thick on a mirror, with no reflection at its front, absorbs 35.8. With only the radiative loss of a perfect absorber with that gap, a film's efficiency would be 30.2%.", "In a magnet one shift for all transitions is crude, and those within an ion's own shell, which colour many such crystals, are missing. Local fields would lower the index and the absorption most for light polarised perpendicular to its layers. In our tests on four layered semiconductors, that index less the one within the layers was 0.2 to 0.6 too high, so a large birefringence may be half the real one, and a small one many times too small or of the wrong sign. With Tl, spin–orbit coupling could lower the edge by anything from almost nothing to about 1.2 eV, and no value from this spectrum is corrected for that. If p, d or f levels of Tl and I form a band edge, spin–orbit coupling mixes them, which can brighten a weak or forbidden transition, though not one that parity forbids.", "The remaining notes are on the crystal's structure and ground state.", "The gap in r²SCAN+U+rVV10 may be too narrow, but a U on Mo or W can also open a gap in a crystal that is really a metal."]}, "run_times": {"this_property": ["HSE06 single point with band energies (14 atoms, 24 k-points, bands at 5 k-points, spin-polarised): 1.8 min on 16 vCPUs (Intel Xeon).", "HSE06 single point with band energies (14 atoms, 24 k-points, bands at 5 k-points, spin-polarised): 84 s on 32 vCPUs (Intel Xeon).", "PBEsol+U single point, 2 runs (14 atoms, 12 k-points, spin-polarised): 26 to 28 s each on 4 vCPUs (Intel Xeon).", "PBEsol+U search for the lowest filling of the orbitals (14 atoms, 12 k-points, spin-polarised, light settings): 65 s on 4 vCPUs (Intel Xeon).", "r²SCAN+U+rVV10 single point with independent-particle optics (14 atoms, 96 k-points, 189 bands, k·p interpolation between the k-points, spin-polarised): 2.0 min on 16 vCPUs (Intel Xeon).", "r²SCAN+U+rVV10 single point with independent-particle optics (14 atoms, 96 k-points, 1 k-point for the optics, 33 empty bands, spin-polarised): 4.2 min on 16 vCPUs (Intel Xeon).", "Together these used 3.0 vCPU-hours."]}}